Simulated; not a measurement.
{"formula": "BaCaMgSbAs", "space_group": "Cmc2_1", "property": "effective masses", "method": {"name": "r²SCAN+rVV10 without spin–orbit coupling or phonons, as the bare bands' conductivity masses, averaged over each edge's carriers at 300 K", "program": "The DFT code and BoltzTraP2 26.3.1", "known_error": "In our tests against HSE06 with spin–orbit coupling, r²SCAN's mean masses were 8% off for the electrons of 12 semiconductors and 13% off for the holes of nine, which were mostly too light."}, "notes": ["A carrier's mass is the harmonic mean over directions.", "The distance to the next band is the least at one k-point, among the states within 0.1 eV of the edge.", "Spin–orbit coupling on its heavy atoms can change the masses markedly.", "Coordinates of k are in the reciprocal axes of the conventional cell.", "The remaining notes are on the crystal's structure and ground state.", "Without spin–orbit coupling, a narrow gap in r²SCAN+rVV10 of a compound of Sb, Te, Hg or Tl can be too wide as well as too narrow."], "values": {"electron_mass_mₑ": 0.35, "electron_masses_by_direction_mₑ": {"along a": 0.16, "along c": 0.78, "along b": 0.94}, "electron_density_of_states_mass_mₑ": 0.48, "effective_density_of_conduction_states_at_300_K_per_cm3": 8.3e+18, "conduction_bottom_at": "zone-boundary point k = (0, 1, 0)", "distance_to_the_next_conduction_band_eV": 1.12, "hole_mass_mₑ": 0.42, "hole_masses_by_direction_mₑ": {"along c": 0.2, "along b": 0.73, "along a": 1.3}, "hole_density_of_states_mass_mₑ": 0.59, "effective_density_of_valence_states_at_300_K_per_cm3": 1.1e+19, "valence_top_at": "Γ", "distance_to_the_next_valence_band_eV": 0.1}, "structure": {"cell": {"a": 4.596, "b": 18.399, "c": 7.204}, "sites": [["Ba", "4a", 0, 0.1913, 0], ["Ca", "4a", 0, 0.0203, 0.2775], ["Mg", "4a", 0, 0.4113, 0.117], ["Sb", "4a", 0, 0.1648, 0.511], ["As", "4a", 0, 0.4478, 0.4893]], "relaxed_in": "r²SCAN+rVV10", "starting_structure": "a calculated one from the Open Quantum Materials Database"}, "ground_state": {"method": "r²SCAN+rVV10", "program": "dft", "energy_above_hull_meV_per_atom": 8, "magnetic_order": "none"}, "run_times": {"this_property": ["r²SCAN+rVV10 single point with band energies, 6 runs (10 atoms, 120 k-points): from 12 s (bands at 40 k-points) to 25 s (bands at 147 k-points) on 16 vCPUs (AMD EPYC), summing to 2.0 min.", "BoltzTraP2, band interpolation and Boltzmann transport (10 atoms, 5 bands, 658 irreducible k-points): 12 s on 4 vCPUs (AMD EPYC).", "Together these used 34 vCPU-minutes."]}}